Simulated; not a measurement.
{"material": "Ni2NbSn", "space_group": "Fm-3m (225)", "method": "Plane-wave PAW DFT in our DFT code, on a perfect, fully ordered crystal, which may really be disordered, or stable only at another pressure or temperature. The main method, r²SCAN, relaxed it at 0 K within its space group, and searched its primitive cell for a lower electronic or magnetic state. Its Fermi surface is in r²SCAN, PBEsol, LAK (the meta-GGA of Lebeda, Aschebrock and Kümmel), HSE06 and r²SCAN with spin–orbit coupling, all from that structure and any moments, with no further search. Spin–orbit coupling is left out unless it's named. The interpolated bands were cut into sheets at a row of energies, for a thermal mean at 295 K, and Chambers's formula was summed over the electrons' semiclassical orbits on them, without magnetic breakdown. Except in any section on phonons, the scattering isn't calculated. Every state is assumed to have either the same mean free path λ or the same relaxation time, whose size then cancels from the weak-field Hall coefficient.", "definitions": "The Hall tensor R is that of E = (R B) × J, and is negative for electrons. Its mean is a third of its trace. The Hall density is 1/|eR|, from that mean, and counts the carriers only for a single round pocket. ρλ is the resistivity times an equal path, and its mean is that of the mean conductivity. The Hall mobility is the size of the mean R over the mean resistivity, so in an anisotropic metal it mixes directions. It's left out where the anisotropy is extreme, or puts it above the mobility for every choice of axes. The ballistic conductance is per area of the named plane. x lies along a, y in the plane of a and b, and z at right angles to both.", "tests": "Our tests, as shares of a Hall tensor's largest component (or of 0.5e-10 m³/C, if that is more), for assumed scattering: in the main method, finer meshes and sheets moved about 4,000 metals' tensors at 0 K by a median 0.3%, about one in 100 by over 10%, and the worst by 56%. Our own sum over the triangles stands in for the orbits where the usual sheets failed, where ρλ differs over tenfold between directions, or where the tensors at 0 and 295 K lie very far apart. In PBEsol, VASP with BoltzTraP2 repeated 131 cells of up to 8 atoms within a median 2.5% for equal paths and 5% for equal times, though a tenth were over about 20% off, and the worst 73%. The finer settings moved the mean transverse magnetoresistance at 100 T nm by a median 0.3% of itself and up to 20%, where it's over 0.001%. HSE06's k-mesh is twice as coarse as the others', and neither it nor the phonons' meshes were tested.", "lab_check": "Our Hall coefficients missed their lab check, which was fixed beforehand for equal paths. In 15 nonmagnetic compounds at room temperature, two of them silicides and none an aluminide, the main method's differed from the measured ones by a median 59%, with one sign wrong, and 5 of 14 elements' signs were wrong too. For equal times the compounds' differed by 57%, with no sign wrong. With the phonons' own scattering they differed by 39%, with no sign wrong, in the 14 that gave a value. Most of the measurements are of films or were read off figures, and three doubtful ones were left out. Other studies of three of our worst misses, which we looked for only afterwards, differ from those used by up to tenfold and lie nearer to ours, so these figures may overstate our errors up to twofold.", "series": ["Crystals in Fm-3m with 2 Ni, 1 Sn and 1 X in the primitive cell: Hall coefficients", "Crystals in Fm-3m with 1 Nb, 2 Ni and 1 X in the primitive cell: Hall coefficients"], "doubts": ["Some of these results are doubtful; see the notes after them."], "with_the_phonons'_scattering": {"method": "The linearised Boltzmann equation was solved at 295 K, at each functional's own 0 K lattice and without spin–orbit coupling, with harmonic phonons and their couplings from density-functional perturbation theory. It leaves out thermal expansion, anharmonicity, defects and all other scattering. The mean free path is ρλ over the resistivity, averaged over three axes.", "no_result": {"r²SCAN": "Its harmonic phonons have imaginary modes, of up to 7.1i meV, beside which the scattering has no converged value.", "PBEsol": "Its harmonic phonons have imaginary modes, of up to 8.3i meV, beside which the scattering has no converged value.", "RPBE": "Its harmonic phonons have imaginary modes, of up to 7.3i meV, beside which the scattering has no converged value."}}, "Hall_coefficient_at_295_K_for_assumed_scattering_1e-10_m3_C": {"r²SCAN": {"equal_mean_free_paths": -3.17, "equal_relaxation_times": -2.86}, "PBEsol": {"equal_mean_free_paths": -3.36, "equal_relaxation_times": -3.04}, "LAK": {"equal_mean_free_paths": -2.83, "equal_relaxation_times": -2.77}, "HSE06": {"equal_mean_free_paths": -2.42, "equal_relaxation_times": -2.48}, "r²SCAN with spin–orbit coupling": {"equal_mean_free_paths": -3.18, "equal_relaxation_times": -2.86}}, "its_mean_for_equal_paths": {"sign": "All 5 methods with a value have it negative, though they share that assumption.", "range_across_methods_1e-10_m3_C": 0.94, "as_percent_of_their_mean_size": 31.0}, "from_that_mean": {"r²SCAN": {"sign": "as of electrons", "Hall_density_1e22_per_cm3": 1.97, "Hall_density_per_atom": 0.286, "Hall_mobility_for_each_nm_of_path_cm2_V_s": 2.68}, "PBEsol": {"sign": "as of electrons", "Hall_density_1e22_per_cm3": 1.86, "Hall_density_per_atom": 0.27, "Hall_mobility_for_each_nm_of_path_cm2_V_s": 3.03}, "LAK": {"sign": "as of electrons", "Hall_density_1e22_per_cm3": 2.2, "Hall_density_per_atom": 0.32, "Hall_mobility_for_each_nm_of_path_cm2_V_s": 2.32}, "HSE06": {"sign": "as of electrons", "Hall_density_1e22_per_cm3": 2.58, "Hall_density_per_atom": 0.375, "Hall_mobility_for_each_nm_of_path_cm2_V_s": 1.97}, "r²SCAN with spin–orbit coupling": {"sign": "as of electrons", "Hall_density_1e22_per_cm3": 1.96, "Hall_density_per_atom": 0.285, "Hall_mobility_for_each_nm_of_path_cm2_V_s": 2.68}}, "by_band_in_r²SCAN_for_equal_paths": {"about": "The bands near the Fermi level, upwards in energy, but for those with next to no part. Two that a screw axis sticks together on a face of the zone count as one.", "bands": [{"percent_of_the_conductivity": 96.5, "part_of_the_mean_Hall_coefficient_1e-10_m3_C": -2.61}, {"percent_of_the_conductivity": 3.5, "part_of_the_mean_Hall_coefficient_1e-10_m3_C": -0.566}]}, "magnetoresistance": {"about": "The rise of the resistivity in a field, in % and to no finer than 0.001, for equal paths. It depends only on the field times the path. A mean is over fields and currents along x, y and z. These values have no lab check.", "transverse_mean": {"r²SCAN": {"100 T nm": 0.27, "1000 T nm": 10.0}, "PBEsol": {"100 T nm": 0.25, "1000 T nm": 11.0}, "LAK": {"100 T nm": 0.25, "1000 T nm": 9.2}, "HSE06": {"100 T nm": 0.17, "1000 T nm": 8.9}, "r²SCAN with spin–orbit coupling": {"100 T nm": 0.27, "1000 T nm": 10.0}}, "longitudinal_mean": {"r²SCAN": {"100 T nm": 0.25, "1000 T nm": 10.0}, "PBEsol": {"100 T nm": 0.25, "1000 T nm": 9.5}, "LAK": {"100 T nm": 0.26, "1000 T nm": 11.0}, "HSE06": {"100 T nm": 0.23, "1000 T nm": 12.0}, "r²SCAN with spin–orbit coupling": {"100 T nm": 0.25, "1000 T nm": 10.0}}}, "Fermi_surface": {"r²SCAN": {"rho_lambda_1e-16_ohm_m2": 11.9, "mean_speed_1e5_m_s": 4.77, "ballistic_conductance_1e15_S_m2": {"(001)": 0.616, "(110)": 0.625, "(111)": 0.654}}, "PBEsol": {"rho_lambda_1e-16_ohm_m2": 11.1, "mean_speed_1e5_m_s": 4.36, "ballistic_conductance_1e15_S_m2": {"(001)": 0.658, "(110)": 0.673, "(111)": 0.7}}, "LAK": {"rho_lambda_1e-16_ohm_m2": 12.2, "mean_speed_1e5_m_s": 4.97, "ballistic_conductance_1e15_S_m2": {"(001)": 0.599, "(110)": 0.604, "(111)": 0.634}}, "HSE06": {"rho_lambda_1e-16_ohm_m2": 12.3, "mean_speed_1e5_m_s": 6.52, "ballistic_conductance_1e15_S_m2": {"(001)": 0.592, "(110)": 0.603, "(111)": 0.632}}, "r²SCAN with spin–orbit coupling": {"rho_lambda_1e-16_ohm_m2": 11.9, "mean_speed_1e5_m_s": 4.75, "ballistic_conductance_1e15_S_m2": {"(001)": 0.615, "(110)": 0.624, "(111)": 0.653}}}, "at_0_K": {"Hall_coefficient_1e-10_m3_C": {"r²SCAN": {"equal_mean_free_paths": -3.19, "equal_relaxation_times": -2.83}}, "largest_change_of_a_component_with_finer_meshes_and_sheets_in_r²SCAN": {"equal_mean_free_paths": {"1e-10_m3_C": 0.003, "percent_of_the_largest_component": 0.1}, "equal_relaxation_times": {"1e-10_m3_C": 0.002, "percent_of_the_largest_component": 0.1}}}, "copper_calculated_likewise": {"Hall_coefficient_at_295_K_1e-10_m3_C": {"with_the_phonons'_scattering": {"r²SCAN": -0.399, "PBEsol": -0.389, "RPBE": -0.477}, "equal_mean_free_paths": {"r²SCAN": -0.357, "PBEsol": -0.358, "LAK": -0.35, "HSE06": -0.375}, "equal_relaxation_times": {"r²SCAN": -0.452, "PBEsol": -0.453, "LAK": -0.444, "HSE06": -0.472}}, "transverse_magnetoresistance_at_100_T_nm_percent": {"r²SCAN": 0.027, "PBEsol": 0.027, "LAK": 0.027, "HSE06": 0.028}}, "structure_in_r²SCAN": {"conventional_cell": {"lengths_A": [6.149, 6.149, 6.149], "angles_deg": [90.0, 90.0, 90.0]}, "primitive_vectors_A": [[0.0, 3.0745, 3.0745], [3.0745, 0.0, 3.0745], [3.0745, 3.0745, 0.0]], "fractional_sites": [["Ni", 0.25, 0.25, 0.25], ["Ni", 0.75, 0.75, 0.75], ["Nb", 0.0, 0.0, 0.0], ["Sn", 0.5, 0.5, 0.5]]}, "notes_on_the_results": {"doubts": ["Its lattice has imaginary harmonic phonons at 295 K in r²SCAN, PBEsol and RPBE, of up to 8.3i meV. Whether the real crystal keeps this structure wasn't calculated. In RPBE the program warned that its phonons hadn't converged with their meshes."]}, "run_times": ["r²SCAN relaxation of the crystal, with a search for lower electronic states, in our DFT code (4 atoms): 38 s on 32 vCPUs (Intel Xeon).", "r²SCAN Fermi sheets at 295 K, with their orbits in a magnetic field, in our DFT code (4 atoms): 197 s on 16 vCPUs (AMD EPYC 9755).", "r²SCAN Fermi sheets at 0 K, with their orbits in a magnetic field, in our DFT code, 2 runs (4 atoms): 10 to 17 s each on 16 vCPUs (AMD EPYC, Intel Xeon).", "PBEsol Fermi sheets at 295 K, with their orbits in a magnetic field, in our DFT code (4 atoms): 67 s on 16 vCPUs (AMD EPYC).", "LAK Fermi sheets at 295 K, with their orbits in a magnetic field, in our DFT code (4 atoms): 78 s on 16 vCPUs (AMD EPYC).", "HSE06 Fermi sheets at 295 K, with their orbits in a magnetic field, in our DFT code (4 atoms): 145 s on 16 vCPUs (Intel Xeon).", "r²SCAN with spin–orbit coupling Fermi sheets at 295 K, with their orbits in a magnetic field, in our DFT code (4 atoms): 57 s on 16 vCPUs (AMD EPYC).", "r²SCAN phonons and their Hall coefficient, in our DFT code (4 atoms): 367 s on 32 vCPUs (AMD EPYC).", "PBEsol relaxation of the crystal, with a search for lower electronic states, in our DFT code (4 atoms): 28 s on 32 vCPUs (AMD EPYC).", "PBEsol phonons and their Hall coefficient, in our DFT code (4 atoms): 174 s on 32 vCPUs (AMD EPYC).", "RPBE relaxation of the crystal, with a search for lower electronic states, in our DFT code (4 atoms): 29 s on 32 vCPUs (AMD EPYC 9755).", "RPBE phonons and their Hall coefficient, in our DFT code (4 atoms): 472 s on 32 vCPUs (AMD EPYC 9755)."]}